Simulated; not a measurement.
{"formula": "Y3CuGeS7", "space_group": "P6_3", "property": "point defect", "of": {"defect": "N on S's site", "site": ["S", "2b", "1/3", "2/3", 0.7929]}, "method": {"name": "r²SCAN supercell at one k-point, searched from several starting structures in PBEsol, corrected for its size, and set against HSE06's band edges", "program": "VASP 6.6.1, with our DFT code for the band edges and the permittivity, and pydefect 0.10.1 for the correction", "known_error": "Twenty-four acceptors' levels were 0.26 eV from measured ones on average, and mostly too deep, and localised holes were up to 0.8 eV too deep; formation energies were 0.5 eV off for Schottky and Frenkel pairs, nearly all in halides, and a like calculation of neutral oxygen vacancies was 0.8 eV off."}, "notes": ["N₂ is taken as no richer than at 1000 K and 1 bar, and all else is at 0 K.", "The remaining notes are on the crystal's structure and ground state.", "r²SCAN puts Cu's and Ag's filled d levels too high, so such a compound's gap is typically 0.6 to 1.1 eV too narrow, and can close."], "caution": "Some of these results are doubtful; see the notes after them.", "values": {"host_band_gap_eV": 2.86, "stable_charges": [0, -1], "further_charges_may_be_stable": true, "transition_levels": [{"charges": "0/-1", "above_valence_band_eV": 0.75, "below_conduction_band_eV": 2.11, "kind": "hole localised at the defect"}], "formation_energy_with_fermi_level_at_valence_band_top_eV": {"0": 2.9, "-1": 3.66}, "formation_energy_with_fermi_level_in_mid_gap_eV": 2.23, "growth_for_these_energies": {"favours_the_defect": "most", "chemical_potentials_from_elements_at_0_K_eV": {"N": -1.03, "S": -0.78}, "in_equilibrium_with": ["elemental Ge", "N₂ gas at 1000 K and 1 bar", "solid Y₂S₃ (structure by analogy)", "solid Cu₅Ge₂S₇ (structure by analogy)"]}, "unpaired_electrons": {"0": 1, "-1": 0}, "capture_of_a_carrier": {"charge_before": 0, "captures": "electron", "zero_phonon_line_eV": 2.11, "relaxation_energy_eV": 0.38, "mean_phonon_energy_meV": 23, "huang_rhys_factor": 16.5, "classical_barrier_to_nonradiative_capture_eV": 1.97, "emission_peak_if_radiative_eV": 1.73, "emission_width_at_300_K_eV": 0.34}}, "structure": {"cell": {"a": 9.844, "c": 5.855}, "sites": [["Y", "6c", 0.1359, 0.3582, 0], ["Cu", "2a", 0, 0, 0.0673], ["Ge", "2b", "1/3", "2/3", 0.4185], ["S", "2b", "1/3", "2/3", 0.7929], ["S", "6c", 0.0987, 0.577, 0.2593], ["S", "6c", 0.1013, 0.2581, 0.5462]], "relaxed_in": "r²SCAN", "starting_structure": "a calculated one from the Materials Project"}, "ground_state": {"method": "r²SCAN", "program": "our DFT code", "energy_above_hull_meV_per_atom": 0, "magnetic_order": "none"}, "notes_on_the_results": {"notes": ["Charges from +1 to −1 were calculated, in a supercell of 48 atoms whose images lie 9.8 Å apart. There, at one mean-value k-point, away from Γ, VASP relaxed 13 defect structures with PBEsol, and then, with r²SCAN, the best at each charge that the defect held. A relaxation stops, often at its first step in the second functional, once it is predicted to gain under 4 meV more in the first or 8 meV in the second, and that gain is counted. One that runs out of steps may have up to 50 meV left. The size correction (after Kumagai and Oba) uses a static permittivity of 14.6 to 16.4 by axis. Of three sites it is on the one that is lowest at a charge of −1, by 0.03 and 0.35 eV in PBEsol. Its other charges were started only there, and on another site its levels may differ.", "Aligned by the mean electrostatic potential, HSE06's valence-band top lies 0.52 eV below r²SCAN's, and its conduction-band bottom 0.19 eV above r²SCAN's, whose gap is 2.15 eV with the supercell's settings. Unless it is said below, a deep level stays put while those edges move, so its depth changes by that edge's shift.", "At the level (0/−1) the hole is localised on a single Cu (one with 3 S neighbours). Its energy is taken from the orbital that it empties, in the distorted cell with that orbital filled, since r²SCAN would spread it out, and moves with the valence-band top from r²SCAN to HSE06. It isn't known whether the defect can turn positive, since no starting structure put a second hole into the first one's distortion.", "At a charge of −1, it has 1 Ge at 1.81 Å and 2 Y at 2.34 Å, where S had 1 Ge at 2.19 Å and 3 Y at 2.93 Å (of which 1 Y is now 3.33 Å away), and lies 0.3 Å off the site. At a charge of 0 the defect has the localised hole. 56% of its orbital is on one Cu, with 29% in all on three S nearby. The Cu's 3 bonds to S, of 2.21 to 2.23 Å, shorten by between 0.00 and 0.06 Å. Farther out, one Y at 3.06 Å moves most, by 0.56 Å outwards.", "At a charge of 0 the defect can capture an electron from the conduction-band bottom, which frees 2.11 eV. The atoms then move, by 6.4 amu^½ Å in mass-weighted distance, and give 0.38 eV to phonons, so the emission peaks at 1.73 eV. Of that relaxation, 0.11 eV is the correction for the cell's size, mostly for the ions' polarisation beyond it. The motion and its forces are only those within the cell. By the forces that set off that motion, the phonons' mean energy is 23 meV, and so the Huang–Rhys factor is 16. That makes the band 0.22 eV wide at half its height in the cold, and 0.34 eV at 300 K. The two states' parabolas cross 2.0 eV up, which is the classical barrier to capture without light. Any error in HSE06's gap passes into these energies. Stiff modes rule the phonons' mean energy, so the Huang–Rhys factor is a lower bound. The electron is taken from its band's edge, though by this method it first traps itself in this crystal, by perhaps 0.18 eV, which would lower the zero-phonon line by as much. In our tests in GaN, this method's emission peaks were 0.15 to 0.9 eV too low.", "Only the nearest neighbours are listed, so longer bonds may be left out. HSE06 often makes so wide a gap too narrow, by a few tenths of an eV or, in the widest, by over 2 eV, so levels may lie further from one edge or both than is given, and one just inside the true gap may be missed. The edges' error also passes into the formation energies of charged states, and of those with a shallow or localised carrier."]}, "run_times": {"this_property": ["Our DFT code, r²SCAN single point (24 atoms, 36 k-points): 18 s on 4 vCPUs (AMD EPYC).", "Our DFT code, HSE06 single point with band energies (24 atoms, 36 k-points, bands at 3 k-points): 3.8 min on 16 vCPUs (AMD EPYC).", "Our DFT code, r²SCAN single point with band energies (24 atoms, 45 k-points, bands at 4 k-points): 28 s on 4 vCPUs (AMD EPYC).", "Our DFT code, r²SCAN DFPT Γ-point phonons, permittivity and Born charges with their ground state (24 atoms, 45 k-points, further k-points of its own for the field's response): 2.0 min on 16 vCPUs (AMD EPYC).", "pydefect, finite-size charge corrections, 24 runs: 2 to 4 s each on 4 vCPUs, summing to 61 s.", "Its runs, timed or not, include those on the perfect crystal, and any on an element, but not those behind its hull of competing phases."]}}